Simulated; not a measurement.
{"formula": "V5Ru4Rh", "space_group": "P4/mmm", "property": "orbital make-up of the electronic states", "method": {"name": "r²SCAN, with Löwdin's projections of the states", "program": "our DFT code", "known_error": "In our tests on 61 crystals, our DFT code and VASP agreed within 0.05 eV on a centre and 1 point on a share nine times in ten, but another choice of orbitals often changes a share by 10 to 60% of itself, and typically moves a centre by 0.1 eV, or by 0.3 for an early metal's d and 0.7 for a metal's p."}, "notes": ["Our DFT code projects the states on free atoms' orbitals, made orthogonal by Löwdin's method, and our own script averages over energy, so counts and shares are approximate.", "A shell's centre is the mean energy of the middle 80% of its filled states, over all its element's atoms, and its marks are the means around their 10% and 90% points. Its count includes its share of the bonds, so a formally empty shell has one too.", "Energies are from the Fermi level, and states are counted down to −12 eV, or −17 for V 3d. A shell may have gaps between its marks, so its centre is a mean and needn't be a level. Weight in a distant band can pull a mark far out, and the centre too.", "Densities of states are of both spins, and are converged to about 5%, except beside narrow peaks and in dips. Those at the Fermi level are averaged over about 0.1 eV, so beside a steep edge they take in its tail.", "The rest of the states lies in shells that aren't named, such as most elements' outer s, or in no orbital, as between the atoms. Most metals' empty p shells aren't projected on, so their neighbours' counts and shares take in part of that weight.", "The remaining notes are on the crystal's structure and ground state.", "r²SCAN can give a metal moments that are too large, or that the real one lacks, and can choose the wrong order."], "structure": {"cell": {"a": 3.006, "c": 14.991}, "sites": [["V", "1a", 0, 0, 0], ["V", "2g", 0, 0, 0.1986], ["V", "2g", 0, 0, 0.3971], ["Ru", "2h", 0.5, 0.5, 0.1001], ["Ru", "2h", 0.5, 0.5, 0.2987], ["Rh", "1d", 0.5, 0.5, 0.5]], "relaxed_in": "r²SCAN", "starting_structure": "a calculated one from the Alexandria database"}, "values": {"filled_shells": {"V 3d": {"electrons_per_atom": 3.8, "centre_eV": -2.6, "lower_mark_eV": -5.0, "upper_mark_eV": -0.3}, "Ru 4d": {"electrons_per_atom": 7.3, "centre_eV": -3.57, "lower_mark_eV": -5.2, "upper_mark_eV": -1.7}, "Rh 4d": {"electrons_per_atom": 8.3, "centre_eV": -3.57, "lower_mark_eV": -5.2, "upper_mark_eV": -1.5}}, "states_at_the_fermi_level_per_eV_per_atom": 0.96, "mean_states_per_eV_per_atom_in_ranges_from_the_fermi_level": {"−1.5 to 0 eV": 0.6, "−0.3 to 0 eV": 0.96, "0 to 0.3 eV": 1.07, "0 to 1.5 eV": 1.77}, "shares_at_the_fermi_level_percent": {"V 3d": 65, "Ru 4d": 25, "Rh 4d": 5, "the rest": 5}, "states_at_the_fermi_level_per_eV_per_atom_of_its_element": {"V 3d": 1.26, "Ru 4d": 0.6, "Rh 4d": 0.5}}, "ground_state": {"method": "r²SCAN", "program": "our DFT code", "energy_above_hull_meV_per_atom": 45, "magnetic_order": "ferromagnetic"}, "notes_on_the_results": {"notes": ["Within 1.5 eV of the Fermi level the density of states, per eV and atom and averaged over about 0.1 eV, is highest (2.46) at +0.85 eV. Within 1.5 eV of the Fermi level it is lowest (0.33) at −1.00 eV."]}, "run_times": {"this_property": ["Our DFT code, r²SCAN single point with density of states (10 atoms, 432 k-points, 2,420-point k-mesh for the density of states, spin-polarised): 29 s on 16 vCPUs (AMD EPYC)."]}}